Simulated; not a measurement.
{"formula": "CrSI", "space_group": "Pmmn", "property": "electric field gradients and quadrupole couplings", "method": {"name": "r²SCAN+rVV10", "program": "dft", "known_error": "In our tests on 74 crystals, none a known magnet or with a U, 83 quadrupole couplings lay typically 10% from the measured ones, but small ones can be far off, and in four salts with nearly degenerate d orbitals Fe's Mössbauer splittings were mostly 1.6 to 3 times too large."}, "notes": ["The gradients are for atoms at rest. Vzz is the tensor's principal value of largest size. A coupling is the size of eQVzz/h, for the isotope's tabulated quadrupole moment Q (Stone, IAEA, INDC(NDS)-0833, 2021).", "Spin–orbit coupling is left out, which can move the gradients at and beside I. In our tests it moved some heavy elements' by next to nothing, and Bi's in Bi₂Se₃ by over half.", "The gradients are those of the magnetic state, whose order, uneven filling of the orbitals or slight distortion can give a site a gradient or an asymmetry that the structure's symmetry forbids. Where it makes a site's atoms differ, the largest is given. An NQR line leaves out the hyperfine field of that order, which would split it.", "The remaining notes are on the crystal's structure and ground state.", "Without a U, the gap in r²SCAN+rVV10 of a compound with moments on an open d shell can be several times too narrow.", "With spin–orbit coupling a gap in r²SCAN+rVV10 is usually too narrow, so it needn't be nearer the real one than the gap without.", "r²SCAN+rVV10 can choose the wrong magnetic order, or give one to a crystal that really has none."], "caution": "The crystal's structure or ground state is in some doubt; see the notes after the results.", "values": {"sites": {"Cr": {"Vzz_1e21_V_per_m2": -0.86, "asymmetry": 0.52, "isotope": "53Cr", "quadrupole_coupling_size_MHz": 3.13, "highest_NQR_line_MHz": 1.63}, "S": {"Vzz_1e21_V_per_m2": -1.86, "asymmetry": 0.58, "isotope": "33S", "quadrupole_coupling_size_MHz": 3.12, "highest_NQR_line_MHz": 1.65}, "I": {"Vzz_1e21_V_per_m2": -33.4, "asymmetry": 0.01, "Vzz_axis": "along b", "isotope": "127I", "quadrupole_coupling_size_MHz": 556, "highest_NQR_line_MHz": 167}}}, "structure": {"origin_choice": 2, "cell": {"a": 3.689, "b": 4.715, "c": 8.833}, "sites": [["Cr", "2a", 0.25, 0.25, 0.1127], ["S", "2b", 0.25, 0.75, 0.0638], ["I", "2b", 0.25, 0.75, 0.6632]], "relaxed_in": "r²SCAN+rVV10", "starting_structure": "a calculated one, made by putting other elements into a structure from the Materials Project or the Crystallography Open Database and relaxing it with the learned potential PET-OMat"}, "ground_state": {"method": "r²SCAN+rVV10", "program": "dft", "energy_above_hull_meV_per_atom": 11, "magnetic_order": "ferromagnetic", "kind_of_order_is_decided_in_this_method": false}, "notes_on_the_results": {"notes": ["By Löwdin's projections, I's p orbital along the axis of Vzz holds 1.91 electrons, and the two across it 1.67 each on average. These counts move charge from anions to cations, so they compare only between sites with like neighbours, and to about 0.03 electron. In our tests such counts followed large changes of a gradient, but not always those of about 10%.", "The remaining notes are on the crystal's structure and ground state.", "The magnetic order is undecided, since the lowest states are too close to rank with confidence.", "The gap depends on the order: in r²SCAN+rVV10 and on the same k-points, another state, with opposed spins and no net moment, has a gap that is 0.17 eV wider."]}, "run_times": {"this_property": ["r²SCAN+rVV10 single point with electric field gradients (6 atoms, 280 k-points, spin-polarised): 64 s on 4 vCPUs (Intel Xeon).", "r²SCAN+rVV10 single point (6 atoms, 280 k-points, spin-polarised): 50 s on 4 vCPUs (Intel Xeon).", "Together these used 7.6 vCPU-minutes."]}}